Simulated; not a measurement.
{"formula": "BiIn3S4", "space_group": "Cc", "property": "point defect", "of": {"defect": "Ni on Bi's site"}, "method": {"name": "DD-RSH-CAM supercell at one k-point, with the atoms held where r²SCAN+rVV10 left them after a search in PBEsol, and corrected for its size", "program": "VASP 6.6.1, with our DFT code for the band gap and the permittivities, and pydefect 0.10.1 for the correction", "known_error": "Only four levels of V to Ni in semiconductors were checked, which were 0.5 eV from measured ones on average and up to 1.2."}, "notes": ["Charges from +3 to −3 were calculated, in a supercell of 48 atoms whose images lie 10.4 Å apart. There, at one mean-value k-point, away from Γ, VASP relaxed 33 defect structures with PBEsol, and then, with r²SCAN+rVV10, the best at each charge that the defect held. A relaxation stops, often at its first step in the second functional, once it is predicted to gain under 4 meV more in the first or 8 meV in the second, and that gain is counted. One that runs out of steps may have up to 50 meV left. The size correction (after Kumagai and Oba) uses a static permittivity of 15 to 21 by axis.", "Only the nearest neighbours are listed, so longer bonds may be left out.", "The remaining notes are on the crystal's structure and ground state.", "With spin–orbit coupling a gap in r²SCAN+rVV10 is usually too narrow, so it needn't be nearer the real one than the gap without."], "caution": "Some of these results are doubtful; see the notes after them.", "structure": {"cell": {"a": 13.401, "b": 7.148, "c": 8.696, "beta": 102.54}, "sites": [["Bi", "4a", 0, 0.0901, 0], ["In", "4a", 0.0297, 0.3911, 0.7802], ["In", "4a", 0.278, 0.0822, 0.6333], ["In", "4a", 0.3022, 0.3843, 0.287], ["S", "4a", 0.1734, 0.3974, 0.6315], ["S", "4a", 0.1995, 0.0974, 0.3321], ["S", "4a", 0.3701, 0.2204, 0.0705], ["S", "4a", 0.453, 0.2276, 0.7365]], "relaxed_in": "r²SCAN+rVV10", "starting_structure": "a calculated one from the Alexandria database"}, "values": {"host_band_gap_eV": 1.27, "stable_charges": null, "transition_levels": [{"charges": "+2/-1", "above_valence_band_eV": null, "below_conduction_band_eV": null}]}, "ground_state": {"method": "r²SCAN+rVV10", "program": "our DFT code", "energy_above_hull_meV_per_atom": 118, "magnetic_order": "none"}, "notes_on_the_results": {"notes": ["VASP then ran DD-RSH-CAM on five of the defect's structures and on the perfect cell, with the atoms held. Those are the states that were stable in r²SCAN or might become so, with any other spin that lay lowest in PBEsol but that neither of the two could hold, and the hybrid hasn't tested any other charge. The valence-band top is the perfect cell's highest level, moved by r²SCAN's step from its k-point to the true top, and the gap of 1.3 eV is DD-RSH-CAM's by our DFT code. These values leave out spin–orbit coupling, which narrows the ground state's gap by 0.13 eV. DD-RSH-CAM's share of exact exchange falls from 100% at short range to 10% at long range, which is the inverse of the crystal's electronic permittivity, and is half way between at 0.4 Å.", "As the Fermi level rises through the gap, the defect's charge seems to go from +2 to −1. (+2/−1) isn't settled: at a charge of +1, a further electron may well be held like the one before it, but this method can't show by how much. The charge of −1 may not be stable at all, since the state at a charge of 0 may lie lower.", "Counting from the valence-band top, the study from r²SCAN+rVV10's energies, in HSE06's gap of 1.2 eV, has (+3/+2) at 0.16 eV; (+2/+1) at 0.35 eV; (+1/0) shallow, about 0.011 eV from the conduction-band bottom by a hydrogen-like model. That puts (+3/+2) 1.05 eV and (+2/+1) 0.85 eV below HSE06's conduction-band bottom.", "At a charge of −1, with two unpaired electrons and 93% of the atoms' spin on one Ni, it has 2 S at 2.25 Å and 2 In at 2.57 to 2.69 Å, where Bi had 1 S at 2.62 Å and 2 In at 2.89 to 2.96 Å, and lies 0.6 Å off the site, and one S atom has moved 0.8 Å towards the defect's site. At a charge of +2, with one unpaired electron and 77% of the atoms' spin on one Ni, it has 3 S at 2.19 to 2.36 Å and 2 In at 2.60 to 2.88 Å, where Bi had 1 S at 2.62 Å and 2 In at 2.89 to 2.96 Å, and lies 0.8 Å off the site, and 2 S atoms have moved 1.3 to 1.4 Å towards the defect's site.", "In DD-RSH-CAM some of the charge is in a band at a charge of 0, so that state is left out.", "At a charge of +2, DD-RSH-CAM leaves a force of 1.3 eV/Å, net of any in the perfect cell, on an atom, so that state might gain up to some tenths of an eV by relaxing.", "At a charge of +3, −2 and −3 at least one starting structure didn't settle, or rearranged the whole cell, and is left out. Where Ni has a partly filled d or f shell, its levels are less sure, since its structures and spins come from semilocal functionals, and a hybrid too can misplace such a shell.", "These further numbers aren't settled. A state at a charge of 0 isn't counted, since some of the charge is in a band. If it is counted, then by DD-RSH-CAM's own states, at +3, +2, +1, 0 and −1, (+2/−1) lies 0.21 eV below the conduction-band bottom, (+1/0) lies 0.16 eV inside the conduction band and (+2/+1) lies 0.59 eV inside the conduction band. The energy of so spread an electron depends on the cell. At its one k-point, the perfect crystal's lowest empty level lies 0.64 eV above the conduction-band bottom, and the electron gains up to 0.18 eV by exchange with itself.", "The remaining notes are on the crystal's structure and ground state.", "Spin–orbit coupling narrows the gap in r²SCAN+rVV10 little, if at all. In our tests on such compounds of Pb, Bi or Po, that gap was typically 20 to 30% narrower than HSE06's, which may itself be too wide."]}, "run_times": {"this_property": ["Our DFT code, r²SCAN DFPT permittivity and Born charges with their ground state (16 atoms, 72 k-points, 180-point k-mesh for the density and further k-points of its own for the field's response): 3.0 min on 16 vCPUs (AMD EPYC).", "Our DFT code, RPA@r²SCAN dielectric matrix at one q-point with its ground state (16 atoms, 3 k-points, 1,696 empty bands, 150 eV screening cutoff): 94 s on 16 vCPUs (AMD EPYC).", "Our DFT code, DD-RSH-CAM single point (16 atoms, 36 k-points): 3.3 min on 16 vCPUs (AMD EPYC).", "Our DFT code, DD-RSH-CAM's screened stand-in single point with band energies (16 atoms, 36 k-points, bands at 1 k-point): 3.9 min on 16 vCPUs (AMD EPYC).", "Our DFT code, r²SCAN single point, 2 runs (16 atoms): 21 s (30 k-points) and 37 s (120 k-points) on 4 vCPUs (Intel Xeon).", "Our DFT code, r²SCAN single point with band energies, 3 runs (16 atoms): from 15 s (48 k-points, bands at 4 k-points) to 47 s (72 k-points, bands at 22 k-points) on 4 vCPUs, summing to 1.8 min.", "Our DFT code, HSE06 single point with band energies (16 atoms, 36 k-points, bands at 1 k-point): 1.9 min on 16 vCPUs (AMD EPYC).", "Our DFT code, r²SCAN DFPT Γ-point phonons, permittivity and Born charges with their ground state (16 atoms, 72 k-points, 180-point k-mesh for the density and further k-points of its own for the field's response): 5.4 min on 16 vCPUs (Intel Xeon).", "pydefect, finite-size charge corrections, 41 runs: 2 to 4 s each on 4 vCPUs, summing to 94 s.", "Its runs, timed or not, include those on the perfect crystal, and the semilocal search for the defect's structures."]}}